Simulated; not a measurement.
{"material": "amorphous Sr₂Tb₂O₅ on GaN", "family": "amorphous insulators on GaN and silicon carbide", "design": {"channel": "GaN", "host": "Tb", "guest": "Sr", "share": 0.5, "nitrogen": 0}, "what": "one cell of amorphous Sr₂Tb₂O₅", "formula": "Sr22Tb22O55", "method": "Quenched from the melt with the learned potential PET-MAD, which also gave the vibrations, and relaxed with its cell in r²SCAN (our DFT code). The gap with vibrations is from one snapshot, so its difference from the gap at rest is noisy. A gap is at Γ. It passes over one filled level for every 20 anions, and up to as many empty ones that are spread over fewer than ten atoms. The optical permittivity is from r²SCAN in VASP.", "check_against_measurements": {"summary": "Barriers for holes were compared with 18 photoemission values from three groups, mostly of simple oxides on GaN. A change of insulator within one group's values was 0.63 eV off, against 1.03 eV for predicting no change, but among the metal oxides alone it was hardly better than predicting no change. Barriers for electrons failed the same check (1.6 eV off, no better than no change), and oxynitrides, the interface's own dipole and the other properties are unchecked.", "properties": {"barrier for holes": {"bar": "missed, with an error in a change of 0.63 eV, where 0.5 was allowed and predicting no change gives 1.03", "least_change_taken_as_resolved": "0.65 eV"}}, "failed": {"barrier for electrons": "an error in a change of 1.63 eV, against a bar of 0.50 and 1.60 for predicting no change"}}, "known_limit": "Against 12 measured cases on GaN and SiC, ten of this method's conduction edges were within about 0.8 eV, as often high as low. MgO's was about 3 eV too low, and that of an oxide of Al and Ti 1.5 eV too high. So a change in the barrier for electrons between insulators was no better than predicting none. Where our DFT code holds a lanthanide's 4f shell in the core, it uses pslibrary's PAW files with an added f projector. That projector was set by agreement with VASP, so a repeat in VASP isn't wholly independent.", "caveats": ["The learned potential treated Tb as Y. DFT has Tb with its 4f shell in the core, so the edges leave out any 4f levels.", "By our own rule, a cell is partly crystallised if its cations' strongest Bragg peak is over half a perfect crystal's. Glassy ones have 0.15 to 0.4 of it, and some lie between.", "The hybrid's gaps of these glasses can miss those of real films by about 2 eV either way. Silica's is 9.9 eV against a measured 8.9 (Afanas'ev and Stesmans, 2000), and MgO's barriers on GaN are 2.3 eV for holes and 0.1 for electrons, against a measured 1.2 and 2.8 (Supardan and colleagues, 2019)."], "quench_ps": 13.8, "partly_crystallised": false, "density_g_cm3": 6.08, "optical_permittivity_zz": 3.552, "gap_ev": {"r2scan": 3.172, "hse06": 4.104, "dielectric_dependent_pbe0": 5.101, "dielectric_dependent_pbe0_with_vibrations": 4.889}, "cations": {"Sr": {"anions_around": 5.727, "median_bond_angstrom": 2.534}, "Tb": {"anions_around": 5.591, "median_bond_angstrom": 2.275}}, "largest_force_left_ev_angstrom": 0.051, "structure_from_learned_potential": {"lattice_angstrom": [[12.113, 0.0, 0.0], [0.0, 12.113, 0.0], [0.0, 0.0, 12.113]], "sites_fractional": [["O", 0.9303, 0.531, 0.5936], ["Sr", 0.6798, 0.8808, 0.651], ["Sr", 0.1905, 0.9092, 0.8174], ["O", 0.1961, 0.6051, 0.4495], ["O", 0.4903, 0.0628, 0.0105], ["Tb", 0.1972, 0.7712, 0.496], ["O", 0.9885, 0.5324, 0.8208], ["Sr", 0.0977, 0.6501, 0.9385], ["Tb", 0.075, 0.2576, 0.2881], ["O", 0.8306, 0.002, 0.784], ["Sr", 0.4048, 0.9769, 0.6323], ["O", 0.5573, 0.5915, 0.9771], ["O", 0.8212, 0.8036, 0.5248], ["O", 0.3598, 0.8243, 0.9129], ["O", 0.6728, 0.4775, 0.7646], ["Sr", 0.3675, 0.1159, 0.3749], ["O", 0.503, 0.007, 0.2579], ["O", 0.3262, 0.2767, 0.9961], ["Sr", 0.011, 0.5074, 0.4186], ["O", 0.9346, 0.7518, 0.0167], ["Tb", 0.3645, 0.6999, 0.7609], ["Sr", 0.9443, 0.9419, 0.6125], ["O", 0.4802, 0.7843, 0.1514], ["O", 0.5516, 0.3404, 0.1793], ["Tb", 0.6785, 0.037, 0.4127], ["O", 0.092, 0.012, 0.9517], ["O", 0.0324, 0.1191, 0.3955], ["O", 0.0473, 0.5326, 0.0846], ["Tb", 0.617, 0.6372, 0.8123], ["Tb", 0.559, 0.1579, 0.1668], ["Sr", 0.7747, 0.3331, 0.2446], ["Tb", 0.3957, 0.6675, 0.0351], ["O", 0.3431, 0.3067, 0.7344], ["O", 0.296, 0.0724, 0.7875], ["O", 0.7707, 0.7275, 0.7733], ["O", 0.0801, 0.2803, 0.8567], ["O", 0.104, 0.3304, 0.5862], ["Sr", 0.3494, 0.9313, 0.1226], ["O", 0.7915, 0.4728, 0.1009], ["O", 0.283, 0.875, 0.3726], ["O", 0.5249, 0.7901, 0.7496], ["Tb", 0.9642, 0.12, 0.8488], ["Sr", 0.2433, 0.4065, 0.8732], ["O", 0.3834, 0.3127, 0.3763], ["Tb", 0.8825, 0.8067, 0.3552], ["Sr", 0.2598, 0.4203, 0.4837], ["Sr", 0.3482, 0.3718, 0.1824], ["O", 0.5883, 0.3301, 0.5716], ["Tb", 0.5556, 0.3405, 0.394], ["Tb", 0.4208, 0.1766, 0.8715], ["O", 0.8349, 0.2418, 0.8801], ["Sr", 0.7047, 0.1952, 0.694], ["O", 0.6312, 0.1911, 0.3423], ["O", 0.1664, 0.4068, 0.3043], ["Tb", 0.9377, 0.2047, 0.5212], ["Tb", 0.8426, 0.8535, 0.8911], ["O", 0.5539, 0.941, 0.4992], ["O", 0.194, 0.7841, 0.09], ["O", 0.0013, 0.9346, 0.2317], ["O", 0.2723, 0.0939, 0.5386], ["Tb", 0.5089, 0.3931, 0.7147], ["Sr", 0.7419, 0.4694, 0.5609], ["O", 0.673, 0.4687, 0.3634], ["Tb", 0.1289, 0.9834, 0.3463], ["O", 0.7971, 0.0844, 0.5387], ["Sr", 0.4718, 0.8312, 0.3508], ["O", 0.9778, 0.6609, 0.2947], ["Sr", 0.1678, 0.1678, 0.037], ["Sr", 0.6631, 0.3997, 0.9588], ["Tb", 0.5133, 0.9145, 0.8862], ["Sr", 0.6091, 0.566, 0.194], ["Sr", 0.9519, 0.378, 0.9979], ["Sr", 0.6636, 0.8678, 0.1448], ["O", 0.3671, 0.5619, 0.1715], ["O", 0.876, 0.9891, 0.0219], ["O", 0.9883, 0.2212, 0.1351], ["Tb", 0.8919, 0.6219, 0.1409], ["Sr", 0.1763, 0.611, 0.2292], ["O", 0.7556, 0.7158, 0.2271], ["O", 0.7266, 0.1564, 0.1227], ["Tb", 0.922, 0.6624, 0.7087], ["O", 0.568, 0.2731, 0.8423], ["O", 0.275, 0.81, 0.6525], ["O", 0.552, 0.0424, 0.7673], ["O", 0.7797, 0.9584, 0.2902], ["Sr", 0.706, 0.0941, 0.9326], ["Tb", 0.9842, 0.3883, 0.7113], ["O", 0.03, 0.1148, 0.6778], ["O", 0.4655, 0.5662, 0.7076], ["O", 0.0094, 0.8064, 0.7736], ["Tb", 0.2027, 0.1864, 0.6708], ["O", 0.8473, 0.3141, 0.6296], ["O", 0.0489, 0.8601, 0.458], ["Tb", 0.0453, 0.8818, 0.0716], ["Tb", 0.8784, 0.0699, 0.1759], ["O", 0.9281, 0.3231, 0.3753], ["O", 0.2867, 0.6, 0.892], ["O", 0.6726, 0.8749, 0.9476], ["O", 0.2181, 0.1087, 0.2307]]}, "structure_after_r2scan": {"lattice_angstrom": [[12.212, 0.186, -0.634], [0.186, 11.849, 0.655], [-0.634, 0.655, 11.972]], "sites_fractional": [["O", 0.9357, 0.538, 0.5895], ["Sr", 0.666, 0.8853, 0.6755], ["Sr", 0.1823, 0.8964, 0.8244], ["O", 0.2176, 0.5798, 0.4851], ["O", 0.5172, 0.0464, 0.0074], ["Tb", 0.201, 0.7559, 0.5238], ["O", 0.9682, 0.5077, 0.8226], ["Sr", 0.0709, 0.6115, 0.9564], ["Tb", 0.0353, 0.3344, 0.2186], ["O", 0.8248, 0.0049, 0.78], ["Sr", 0.3881, 0.9505, 0.6299], ["O", 0.5057, 0.6253, 0.9788], ["O", 0.8342, 0.7896, 0.5395], ["O", 0.3557, 0.8239, 0.9332], ["O", 0.6514, 0.4905, 0.8081], ["Sr", 0.3897, 0.0922, 0.377], ["O", 0.5287, 0.0131, 0.2606], ["O", 0.3594, 0.2687, 0.9783], ["Sr", 0.0355, 0.5034, 0.4447], ["O", 0.957, 0.7434, 0.0456], ["Tb", 0.3783, 0.6737, 0.8156], ["Sr", 0.9385, 0.9453, 0.6188], ["O", 0.4874, 0.7938, 0.1686], ["O", 0.5364, 0.3516, 0.1587], ["Tb", 0.6848, 0.0368, 0.4016], ["O", 0.1308, 0.0038, 0.9797], ["O", 0.0049, 0.1566, 0.3229], ["O", 0.9846, 0.4841, 0.0976], ["Tb", 0.6604, 0.6427, 0.8912], ["Tb", 0.56, 0.1663, 0.1467], ["Sr", 0.7457, 0.3602, 0.2042], ["Tb", 0.361, 0.6811, 0.0752], ["O", 0.3432, 0.286, 0.6993], ["O", 0.3095, 0.0438, 0.7749], ["O", 0.7778, 0.7287, 0.7873], ["O", 0.1064, 0.2564, 0.8199], ["O", 0.0743, 0.3078, 0.5624], ["Sr", 0.3493, 0.9503, 0.1071], ["O", 0.7414, 0.5372, 0.0588], ["O", 0.3017, 0.8706, 0.4284], ["O", 0.5263, 0.7711, 0.7707], ["Tb", 0.9778, 0.1067, 0.8636], ["Sr", 0.2508, 0.4045, 0.8278], ["O", 0.3917, 0.2874, 0.3561], ["Tb", 0.904, 0.8143, 0.3647], ["Sr", 0.2723, 0.3512, 0.4812], ["Sr", 0.335, 0.3836, 0.1728], ["O", 0.5896, 0.3774, 0.5481], ["Tb", 0.5528, 0.3565, 0.3669], ["Tb", 0.4297, 0.16, 0.8427], ["O", 0.8597, 0.2525, 0.8134], ["Sr", 0.7262, 0.2008, 0.6568], ["O", 0.647, 0.2087, 0.3303], ["O", 0.1775, 0.4125, 0.2901], ["Tb", 0.9292, 0.2347, 0.4646], ["Tb", 0.8569, 0.8482, 0.9024], ["O", 0.553, 0.9546, 0.5017], ["O", 0.2197, 0.7739, 0.1333], ["O", 0.014, 0.9369, 0.2488], ["O", 0.2405, 0.1061, 0.5086], ["Tb", 0.525, 0.4028, 0.7062], ["Sr", 0.7486, 0.5054, 0.509], ["O", 0.6744, 0.4808, 0.3286], ["Tb", 0.139, 0.0163, 0.368], ["O", 0.8142, 0.0955, 0.5204], ["Sr", 0.4768, 0.8255, 0.3667], ["O", 0.0044, 0.6701, 0.3069], ["Sr", 0.1786, 0.1805, 0.0335], ["Sr", 0.5197, 0.4193, 0.9625], ["Tb", 0.5177, 0.891, 0.9037], ["Sr", 0.6026, 0.6133, 0.1816], ["Sr", 0.8595, 0.3969, 0.9495], ["Sr", 0.6656, 0.8906, 0.155], ["O", 0.3946, 0.5574, 0.228], ["O", 0.9, 0.9959, 0.0148], ["O", 0.9891, 0.2274, 0.076], ["Tb", 0.887, 0.6224, 0.1654], ["Sr", 0.2075, 0.6149, 0.284], ["O", 0.7703, 0.7274, 0.2486], ["O", 0.7282, 0.1757, 0.1025], ["Tb", 0.9095, 0.6699, 0.6985], ["O", 0.5776, 0.2621, 0.8315], ["O", 0.2718, 0.7866, 0.6864], ["O", 0.5515, 0.0243, 0.7714], ["O", 0.794, 0.9705, 0.2906], ["Sr", 0.7071, 0.1046, 0.9135], ["Tb", 0.9685, 0.3693, 0.7056], ["O", 0.0586, 0.0543, 0.7207], ["O", 0.4049, 0.5051, 0.774], ["O", 0.0039, 0.7856, 0.8013], ["Tb", 0.1874, 0.167, 0.6732], ["O", 0.8393, 0.3292, 0.5735], ["O", 0.0586, 0.8743, 0.4804], ["Tb", 0.0656, 0.8772, 0.1019], ["Tb", 0.8988, 0.085, 0.1729], ["O", 0.9141, 0.3807, 0.3283], ["O", 0.2677, 0.5737, 0.9504], ["O", 0.689, 0.8334, 0.9654], ["O", 0.2442, 0.0719, 0.2244]]}, "run_times": ["r²SCAN and HSE06 on the channel's crystal in our DFT code (4 atoms): 11 s on 16 vCPUs (Intel Xeon).", "melt, quench and vibrations of the glass with PET-MAD, 6 runs (99 atoms): 619 to 832 s each on 4 vCPUs (Intel Xeon).", "r²SCAN relaxation of the glass in our DFT code, 6 runs (99 atoms): 246 to 941 s each on 16 vCPUs (Intel Xeon).", "levels of the glass in our DFT code, once with HSE06 and twice with dielectric-dependent PBE0, 6 runs (99 atoms): 425 to 1,172 s each on 16 vCPUs (Intel Xeon).", "melt and quench of the insulator on the channel with PET-MAD, 10 runs (276 atoms): 856 to 1,496 s each on 16 vCPUs (AMD EPYC, Intel Xeon).", "r²SCAN relaxation of the stack in our DFT code, 10 runs (366 atoms): 678 to 2,124 s each on 16 vCPUs (Intel Xeon)."]}